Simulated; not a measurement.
{"series": "C2H4* → CH2CH* + H* on Rh(111)", "what_changes": "the layer that covers the face", "about": "These values are gathered from the members' own records, and the series may have further members that aren't given here. A pair of members is compared in the methods that have both. The methods disagree on it if two put it in opposite orders, each by more than any stated margin, and it's otherwise too close to tell if one is within that margin. Signs are counted likewise. A percentage is null where the mean size is within the margin. Agreement between methods doesn't show that they're right.", "quantities": [{"quantity": "the top above the free molecule, in eV", "methods_and_checks": ["Plane-wave PAW DFT. rev-vdW-DF2 made the structures and vibrations, from starts that learned potentials proposed, and r²SCAN+rVV10, optB88-vdW and RPBE are single points on those structures. optB88-vdW is close kin to rev-vdW-DF2, so their agreement shows little. RPBE has no dispersion, so it binds large fragments too weakly, to the slab and to each other. A star marks what is adsorbed. Energies are electronic, with no zero-point energy unless they say so. PET-MAD ran with D3 dispersion. A covered cell keeps its whole layer, and no barrier to getting through that is counted. Against 15 barriers of small molecules on Ru, Rh, Ir and NiAl, derived from measurements (three are those of functionals that match molecular beams, one of them RPBE), the mean absolute error was 0.41 eV (46% of the mean size) in rev-vdW-DF2, 0.50 (55%) in r²SCAN+rVV10, 0.35 (39%) in optB88-vdW and 0.16 (18%) in RPBE. On average rev-vdW-DF2 put the 7 from the gas 0.56 eV (77%) too low, the 5 splittings on the surface 0.29 eV (31%) too low and the 3 recombinations 0.28 eV (22%) too high. In rev-vdW-DF2, 29 differences between them of over 0.2 eV (0.87 on average) were 58% off, and 86% had the right sign. So rev-vdW-DF2 missed our pass mark (0.2 eV and 25%, with differences under 50% off and 85% right in sign). RPBE met it. Trends between faces are barely tested. No measured case had a halogen, a precursor or a large ligand, or was on Mo or a silicide. That check is of clean faces. Among spectators only two values were checked, water's binding among O on Ru and CO's barrier to burning among O on Rh (with 0.44 of a layer, against the measured 0.5), and the mean absolute error was 0.18 eV (20% of the mean size) in rev-vdW-DF2, 0.33 (37%) in r²SCAN+rVV10, 0.18 (21%) in optB88-vdW and 0.27 (30%) in RPBE. These are too few for a pass."], "members": [{"member": "none", "rev-vdW-DF2": -0.81, "r²SCAN+rVV10": -1.05, "optB88-vdW": -0.67, "RPBE": 0.1}, {"member": "C*, 4 in the cell, or 4.0 a nm²", "note": "Its own record lists doubts.", "rev-vdW-DF2": -0.53, "r²SCAN+rVV10": -0.74, "optB88-vdW": -0.4, "RPBE": 0.43}, {"member": "CH*, 4 in the cell, or 4.0 a nm²", "note": "Its own record lists doubts.", "rev-vdW-DF2": -0.73, "r²SCAN+rVV10": -0.95, "optB88-vdW": -0.6, "RPBE": 0.22}, {"member": "CH3C*, 6 in the cell, or 6.0 a nm²", "note": "Its own record lists doubts.", "rev-vdW-DF2": -0.32, "r²SCAN+rVV10": -0.57, "optB88-vdW": -0.19, "RPBE": 0.98}], "agreement": {"margin": 0.05, "all methods but RPBE": {"on_each_member's_sign": {"agree": 4, "disagree": 0}, "on_each_pair's_order": {"agree": 6, "disagree": 0}}, "all methods": {"on_each_member's_sign": {"agree": 0, "disagree": 4}, "on_each_pair's_order": {"agree": 6, "disagree": 0}}, "r²SCAN+rVV10 against rev-vdW-DF2": {"on_each_member's_sign": {"agree": 4, "disagree": 0}, "on_each_pair's_order": {"agree": 6, "disagree": 0}, "mean_difference": -0.23, "mean_absolute_difference_as_percent_of_the_mean_size": 38.5, "mean_absolute_difference_in_changes_between_members_as_percent_of_their_mean_size": 8.4}, "optB88-vdW against rev-vdW-DF2": {"on_each_member's_sign": {"agree": 4, "disagree": 0}, "on_each_pair's_order": {"agree": 6, "disagree": 0}, "mean_difference": 0.133, "mean_absolute_difference_as_percent_of_the_mean_size": 22.2, "mean_absolute_difference_in_changes_between_members_as_percent_of_their_mean_size": 1.8}, "RPBE against rev-vdW-DF2": {"on_each_member's_sign": {"agree": 0, "disagree": 4}, "on_each_pair's_order": {"agree": 6, "disagree": 0}, "mean_difference": 1.03, "mean_absolute_difference_as_percent_of_the_mean_size": 172.4, "mean_absolute_difference_in_changes_between_members_as_percent_of_their_mean_size": 70.7}}}]}